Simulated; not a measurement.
{"formula": "Ni2TiSi", "space_group": "P6_3/mmc", "property": "plasma frequency and Fermi velocity", "method": {"name": "r²SCAN", "program": "The DFT code and BoltzTraP2 26.3.1", "known_error": "In our tests on 28 metals, its plasma frequencies missed the measured ones by 13% in the median and were mostly too high, most of all in the magnets Fe and FeSn, at 1.7 and 2.6 times the measured."}, "notes": ["BoltzTraP2 interpolated the bands from 7344 irreducible k-points. The sums over the Fermi surface are at 300 K, without spin–orbit coupling. The plasma frequency is Drude's, unscreened. All electrons are taken to have one mean free path λ, which isn't calculated. Correlations that make electrons heavier are left out."], "values": {"plasma_frequency_eV": 2.97, "rms_fermi_velocity_1e5_m_per_s": 2.24, "resistivity_times_mean_free_path_1e-16_ohm_m2": 15.8, "lowest_plasma_frequency_eV": 2.1, "highest_plasma_frequency_eV": 3.32, "resistivity_times_mean_free_path_along_best_axis_1e-16_ohm_m2": 13.9, "resistivity_times_mean_free_path_along_worst_axis_1e-16_ohm_m2": 21.8}, "structure": {"cell": {"a": 3.864, "c": 7.641}, "sites": [["Ni", "4f", "1/3", "2/3", 0.584], ["Ti", "2c", "1/3", "2/3", 0.25], ["Si", "2a", 0, 0, 0]], "relaxed_in": "r²SCAN", "starting_structure": "a calculated one from the Alexandria database"}, "ground_state": {"method": "r²SCAN", "program": "dft", "energy_above_hull_meV_per_atom": 43, "magnetic_order": "none"}, "notes_on_the_results": {"notes": ["The plasma frequency is 3.32 eV in the ab plane and 2.10 along c, with a root mean square of 2.97. On their own k-mesh, these sums have 0.83 states per eV and atom at the Fermi level.", "The resistivity times λ is 13.9 × 10⁻¹⁶ Ω m² in the ab plane and 21.8 along c, with a harmonic mean of 15.8."]}, "run_times": {"this_property": ["r²SCAN single point with band energies, 16 runs (8 atoms, 500 k-points): from 6 s (bands at 76 k-points) to 99 s (bands at 1,469 k-points) on 4 vCPUs, summing to 9.0 min.", "BoltzTraP2, band interpolation and Boltzmann transport, 5 runs (8 atoms, 6 bands): from 3 s (76 irreducible k-points) to 52 s (2,704 irreducible k-points) on 4 vCPUs (Intel Xeon), summing to 71 s.", "BoltzTraP2, band interpolation and Boltzmann transport (8 atoms, 6 bands, 7,344 irreducible k-points): 5.1 min on 32 vCPUs (AMD EPYC).", "Together these used 3.4 vCPU-hours."]}}